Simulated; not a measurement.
{"formula": "Nb2NiSe2S4", "space_group": "C2/m", "property": "one free layer's structure and bands, and the energy to peel it off the crystal", "method": {"name": "r²SCAN+rVV10", "program": "dft", "known_error": "In our tests its exfoliation energies lay within the wide scatter of measurements for three crystals and 35% under the one measurement for a fourth, and of gapless layers only graphene has been compared, whose work function it put 0.3 eV too low."}, "notes": ["The layer's values leave out spin–orbit coupling.", "The shortest contact between the crystal's layers is S–S.", "The layer was relaxed with about 14 Å of vacuum between its images, keeping its symmetry, and wasn't tested for distortions or unstable vibrations. Its cell is converged to about 0.3% by its stress, with any steps made between relaxations in fixed cells.", "The space group and the ground state are the bulk crystal's, as are the sizes of the errors in the later notes, though their warnings about the method hold for the layer too."], "caution": "Some of these results are doubtful; see the notes after them.", "structure": {"free_layer": {"layer_group_in_its_standard_setting": "c2/m11", "cell": {"a": 3.3, "b": 9.128, "gamma": 100.42}, "columns": ["element", "x", "y", "height_Å"], "atoms": [["Ni", 0.0, 0.0, 0.0], ["Nb", 0.3568, 0.7136, -0.445], ["Nb", 0.6432, 0.2864, 0.445], ["Se", 0.7557, 0.5115, -1.414], ["Se", 0.2443, 0.4885, 1.414], ["S", 0.9281, 0.8561, -1.766], ["S", 0.1003, 0.2006, -1.246], ["S", 0.8997, 0.7994, 1.246], ["S", 0.0719, 0.1439, 1.766]], "relaxed_in": "r²SCAN+rVV10"}, "bulk_crystal": {"cell": {"a": 12.154, "b": 3.301, "c": 9.996, "beta": 117.13}, "sites": [["Ni", "2a", 0, 0, 0], ["Nb", "4i", 0.3268, 0, 0.7221], ["Se", "4i", 0.3461, 0, 0.4598], ["S", "4i", 0.0048, 0, 0.2227], ["S", "4i", 0.2021, 0, 0.1134]], "relaxed_in": "r²SCAN+rVV10", "starting_structure": "a calculated one from the Open Quantum Materials Database"}}, "values": {"exfoliation_energy_meV_per_Å2": 22.1, "exfoliation_energy_meV_per_atom": 73, "layer_band_gap_eV": 0.0, "layer_states_at_fermi_level_per_eV_per_atom": 0.17, "layer_band_overlap_eV": 0.52, "layer_work_function_eV": 5.71, "layer_magnetic_order": "none", "layer_thickness_between_outermost_nuclei_Å": 3.53, "layer_strain_when_freed_percent": {"least": -0.5, "greatest": 0.0}, "layer_spacing_in_the_crystal_Å": 5.99, "shortest_contact_between_layers_Å": 3.41}, "ground_state": {"method": "r²SCAN+rVV10", "program": "dft", "energy_above_hull_meV_per_atom": 35, "magnetic_order": "none"}, "notes_on_the_results": {"notes": ["The layer's bands overlap only slightly, and the method makes gaps too narrow, so the real layer may have one."]}, "run_times": {"this_property": ["r²SCAN+rVV10 single point, 13 runs (9 atoms): from 14 s (102 k-points, cell with vacuum) to 37 s (1,122 k-points) on 16 vCPUs (AMD EPYC), summing to 5.6 min.", "r²SCAN+rVV10 relaxation in a fixed cell, 5 runs (9 atoms, 102 k-points, cell with vacuum): from 17 s (4 steps) to 23 s (6 steps) on 16 vCPUs (AMD EPYC), summing to 1.7 min.", "r²SCAN+rVV10 single point with band energies, 3 runs (9 atoms, 102 k-points, cell with vacuum): from 13 s (bands at 45 k-points) to 22 s (bands at 157 k-points) on 16 vCPUs (AMD EPYC), summing to 52 s.", "Together these used 2.2 vCPU-hours."]}}